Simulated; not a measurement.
{"formula": "VPd5", "space_group": "Amm2", "property": "magnetic ground state among collinear orders", "method": {"name": "r²SCAN", "program": "dft", "known_error": "On metals of V to Ni other than oxides and halides in our tests, it told rightly whether a magnet has a net moment or is an antiferromagnet in 82 of 96, made strong magnets' net moments 14% too large on average, and gave moments to 13 of 22 that have no magnetic order. Its competing phases and elements may have used any of our builds. Put on one zero, their energies agreed within 0.13 meV per atom in nine of ten, but about one magnetic run in fifty ended in another state."}, "notes": ["The moments are spins alone, and a site's is that within a sphere whose radius is about 0.4 of its atom's shortest bond.", "Plain r²SCAN's moments in the antiferromagnetic metals that we tested were about right where the measured ones are large, but 1 to 2 μB too high where those are about 2 μB or less. Plain r²SCAN also gives moments, small or large, to many metals that have no magnetic order."], "caution": "Some of these results are doubtful; see the notes after them.", "structure": {"cell": {"a": 4.468, "b": 2.787, "c": 14.167}, "sites": [["V", "2a", 0, 0, 0], ["Pd", "2a", 0, 0, 0.3375], ["Pd", "2a", 0, 0, 0.6584], ["Pd", "2b", 0.5, 0, 0.1081], ["Pd", "2b", 0.5, 0, 0.444], ["Pd", "2b", 0.5, 0, 0.7758]], "relaxed_in": "r²SCAN", "starting_structure": "a calculated one from the Alexandria database"}, "values": {"magnetic_order": "antiferromagnetic", "kind_of_order_is_decided_in_this_method": true, "net_moment_μB_per_formula_unit": 0.0, "site_moments_μB": {"V": [1.47, -1.47]}, "list_of_orders": [{"order": "the ground state's order (spins opposed in all of the V–V pairs at 2.82 Å, all at 4.46 Å, half at 7.17 Å and all at 7.19 Å)", "energy_meV_per_magnetic_atom": -85}, {"order": "spins opposed in all of the V–V pairs at 2.82 Å, half at 4.46 Å, half at 7.17 Å and half at 7.19 Å", "energy_meV_per_magnetic_atom": -76}, {"order": "spins opposed in all of the V–V pairs at 2.82 Å, none at 4.46 Å, half at 7.17 Å and none at 7.19 Å", "energy_meV_per_magnetic_atom": -72}, {"order": "spins opposed in half of the V–V pairs at 2.82 Å, all at 4.46 Å, 1/4 at 7.17 Å and none at 7.19 Å", "energy_meV_per_magnetic_atom": -13.6}, {"order": "parallel spins", "energy_meV_per_magnetic_atom": 0}]}, "ground_state": {"method": "r²SCAN", "program": "dft", "energy_above_hull_meV_per_atom": 42}, "notes_on_the_results": {"notes": ["By their coarse meshes of k-points, the list's energies can be several meV off.", "The crystal lies 42 meV per atom above another structure of this formula, one from Alexandria in space group Cmmm.", "Spins are opposed in all of the V–V pairs at 2.79 Å. The spins form alternating (111) layers, 2.3 Å apart.", "This is the lowest state found from ten collinear starts. The list's distances and energies, per V, are from rougher runs with fewer k-points, on the structure relaxed from parallel spins. With the two compared states relaxed and with the full k-points, this state lies 92 meV per V below parallel spins. The list leaves out further states, from −11.5 up."]}}